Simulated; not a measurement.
{"formula": "TiCl4", "space_group": "P2_1/c", "property": "relaxed structure and ground state", "method": {"name": "vdW-DF-cx", "program": "VASP 6.6.1", "in_general": "The crystal is relaxed with density functional theory in VASP, a plane-wave PAW code, using vdW-DF-cx, a nonlocal van der Waals functional, with spin. DFT starts from a learned potential's guess (PET-MAD or PET-OMat) where that lies near the starting structure, and from the starting structure too where the guess goes far. A few collinear magnetic orders are tried wherever a moment survives, and the relaxation keeps the starting symmetry unless such an order lowers it. All this is at 0 K, for perfectly ordered crystals, without zero-point energy, spin–orbit coupling or a Hubbard U. VASP gives the energies, forces and stresses, and our own optimiser moves the atoms and the cell, with the stress corrected for the finite cutoff."}, "values": {"volume_Å3_per_atom": 32.1, "density_g_per_cm3": 1.96, "formation_energy_eV_per_atom": -1.729, "band_gap_eV": 3.37, "least_direct_gap_eV": 3.4, "magnetic_order": "none"}, "structure": {"cell": {"a": 9.918, "b": 6.662, "c": 9.943, "beta": 102.23}, "sites": [["Ti", "4e", 0.2499, 0.0769, 0.3681], ["Cl", "4e", 0.073, 0.0762, 0.1962], ["Cl", "4e", 0.195, 0.576, 0.0421], ["Cl", "4e", 0.3098, 0.1152, 0.9241], ["Cl", "4e", 0.4202, 0.5793, 0.8072]], "relaxed_in": "vdW-DF-cx", "starting_structure": "a measured one from the Crystallography Open Database", "before_relaxation": {"space_group": "P2_1/c", "cell": {"a": 9.67, "b": 6.474, "c": 9.682, "beta": 102.17}, "sites": [["Ti", "4e", 0.2491, 0.0767, 0.3667], ["Cl", "4e", 0.0686, 0.0749, 0.1911], ["Cl", "4e", 0.1932, 0.5797, 0.0447], ["Cl", "4e", 0.3102, 0.1077, 0.9235], ["Cl", "4e", 0.4228, 0.5833, 0.8043]]}}, "measured": ["Measured at 150 K: a = 9.670 Å, b = 6.474 Å, c = 9.682 Å and β = 102.17° (Dawson et al., Acta Crystallographica E, 2002; COD 2201249). The relaxed volume is 8.4% larger. In the measured cell, the relaxed fractional coordinates put every atom within 0.06 Å of its measured place."], "notes_on_the_results": {"notes": ["Relaxed TiCl₄: space group P2_1/c, 20 atoms in the primitive cell, 32.10 Å³ per atom, 1.96 g/cm³", "Neighbours: Ti has 4 Cl (3 at 2.17 and 1 at 2.18 Å) [TiCl₄ tetrahedron]. Cl1 has 1 Ti at 2.17 Å. Cl2 has 1 Ti at 2.17 Å. Cl3 has 1 Ti at 2.17 Å. Cl4 has 1 Ti at 2.18 Å.", "The strongest bonds, judged by their lengths, form separate TiCl₄ groups, and the shortest contact between those is Cl–Cl at 3.84 Å.", "Formation energy: −1.729 eV per atom, from ω-Ti (space group P6/mmm; vdW-DF-cx puts this form 14 meV per atom lower than hcp Ti) and Cl₂ molecules.", "Magnetism: no moments survive from a start with parallel spins.", "Band gap (vdW-DF-cx): 3.37 eV, indirect, from the zone-boundary point k = (0.5, 0, 0) to the zone-boundary point k = (0, 0.5, 0.5). The least direct gap is 3.40 eV, at the zone-boundary point k = (0, 0.5, 0.5). Here k is in the reciprocal axes of the conventional cell."]}, "run_times": {"this_calculation": ["VASP, vdW-DF-cx single point (20 atoms, 12 k-points, spin-polarised, light settings): 88 s on 32 vCPUs (Intel Xeon).", "The learned potential PET-OMat, finite-difference Hessian to precondition DFT's relaxation, 2 runs (20 atoms): 10 to 12 s each on 4 vCPUs (AMD EPYC).", "VASP, vdW-DF-cx relaxation, 2 runs (20 atoms): 5.0 min (12 k-points, 4 steps) and 6.0 min (32 k-points, 3 steps) on 32 vCPUs (AMD EPYC).", "VASP, vdW-DF-cx single point with band energies (20 atoms, 18 k-points, bands at 157 k-points): 8.6 min on 32 vCPUs (AMD EPYC).", "Together these used 11 vCPU-hours."]}}